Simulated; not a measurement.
{"formula": "Sr6YGa(BO3)6", "space_group": "R-3", "property": "surface energy and band edges", "of": {"face": "(3 1 -4 2)", "termination": "Sr (out of Sr3B3O4), with O at 0.09 Å, half a plane of O at 0.26 Å, half a plane of O at 1.07 Å, Sr2B3O4 (out of Sr3B3O4) at 1.45 Å and 2 O at 1.72 Å beneath it as cut"}, "method": {"name": "r²SCAN on a slab, with HSE06 for the band edges that are marked so", "program": "dft", "known_error": "In our tests on ten faces, ionisation energies were on average 0.4 eV off in HSE06 and 0.8 in r²SCAN, and up to 1.1 and 1.7 too low (MgO), and seven faces' affinities 0.3 and 0.4 eV off on average, and up to 0.9 and 1.2; the surface energy is untested."}, "notes": ["The band edges are the crystal's own, and leave out the face's states in the gap.", "The cut isn't flat, but goes round some atoms.", "The cut breaks 21.4 Sr–O (2.53 to 2.85 Å), 2.5 Y–O (2.27 Å) and 1.3 Ga–O (1.99 Å) bonds per nm², for the two new faces together.", "The slab is bare and stoichiometric. A learned potential (PET-OMat) chose its cut and starting positions, from which r²SCAN relaxed it, with its middle held. A reconstruction may have been missed.", "The remaining notes are on the crystal's structure and ground state.", "The gap in r²SCAN is typically 20 to 30% too narrow, by our tests."], "caution": "Some of these results are doubtful; see the notes after them.", "structure": {"cell": {"a": 12.189, "c": 9.134}, "sites": [["Sr", "18f", 0.0422, 0.4715, 0.305], ["Y", "3a", 0, 0, 0], ["Ga", "3b", 0, 0, 0.5], ["B", "18f", 0.057, 0.1919, 0.2419], ["O", "18f", 0.0071, 0.2629, 0.1913], ["O", "18f", 0.0323, 0.8714, 0.1511], ["O", "18f", 0.0433, 0.1563, 0.388]], "relaxed_in": "r²SCAN", "starting_structure": "a calculated one from the Materials Cloud three-dimensional crystals database, as copied in the data set Massive Atomic Diversity", "slab": {"atoms": 256, "thickness_A": 19.7, "surface_cell": {"a": 7.67, "b": 20.73, "gamma": 91.1}}}, "values": {"surface_energy_J_per_m2": 1.16, "ionisation_energy_eV": 5.81, "electron_affinity_eV": 0.39, "ionisation_energy_hse06_eV": 6.62, "electron_affinity_hse06_eV": 0.09, "gap_at_face_eV": 3.38, "filled_surface_states_above_valence_top_eV": 1.18, "empty_surface_states_below_conduction_bottom_eV": 0.86, "tensile_surface_stress_averaged_over_directions_N_per_m": 0.2, "outer_atoms_move_out_from_slab_middle_A": {"Sr": -0.24}}, "ground_state": {"method": "r²SCAN", "program": "dft", "energy_above_hull_meV_per_atom": 0, "magnetic_order": "none"}, "notes_on_the_results": {"notes": ["The lowest of the face's empty states lies only 1.25 eV under the vacuum level, and so may reach well outside the face."]}, "run_times": {"this_property": ["The learned potential PET-OMat, first guess at the structure, which DFT may not use (32 atoms): 16 s on 4 vCPUs (AMD EPYC).", "The learned potential PET-OMat, screening and relaxations of candidate slabs, 5 runs: from 9 s (at most 128 atoms) to 23 min (at most 128 atoms, 12 faces) on 16 vCPUs, summing to 55 min.", "r²SCAN relaxation in a fixed cell, 8 runs (cell with vacuum): from 39 s (96 atoms, 6 k-points, 6 steps) to 3.4 min (256 atoms, 3 k-points, 9 steps) on 16 vCPUs (AMD EPYC), summing to 15 min.", "r²SCAN single point, 12 runs (cell with vacuum): from 17 s (64 atoms, 4 k-points) to 2.2 min (192 atoms, 6 k-points) on 16 vCPUs (AMD EPYC), summing to 12 min.", "r²SCAN single point, 3 runs (32 atoms): from 22 s (30 k-points) to 27 s (48 k-points) on 4 vCPUs (AMD EPYC), summing to 74 s.", "r²SCAN single point with band energies, 4 runs (cell with vacuum): from 62 s (96 atoms, 9 k-points, bands at 17 k-points) to 5.0 min (256 atoms, 3 k-points, bands at 11 k-points) on 16 vCPUs (AMD EPYC), summing to 15 min.", "r²SCAN single point with band energies (32 atoms, 3×3×3 k-mesh, bands at 1 k-point): 11 s on 4 vCPUs (AMD EPYC).", "HSE06 single point with band energies (32 atoms, 3×3×3 k-mesh, bands at 1 k-point): 32 s on 16 vCPUs (AMD EPYC).", "HSE06 single point, 4 runs (cell with vacuum): from 80 s (64 atoms, 4 k-points) to 4.4 min (160 atoms, 2 k-points) on 16 vCPUs (AMD EPYC), summing to 10 min.", "Together these used 29 vCPU-hours.", "These runs were for 4 cuts of its faces together."]}}